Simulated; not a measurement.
{"formula": "PbSnTe2", "space_group": "R-3m", "property": "effective masses", "method": {"name": "r²SCAN+rVV10 without spin–orbit coupling or phonons, as the bare bands' conductivity masses, averaged over each edge's carriers at 300 K", "program": "The DFT code and BoltzTraP2 26.3.1", "known_error": "In our tests on two lead chalcogenides, of whose gaps spin–orbit coupling takes much, masses without it were about four times the measured ones or more."}, "notes": ["A carrier's mass is the harmonic mean over directions.", "The distance to the next band is the least at one k-point, among the states within 0.1 eV of the edge.", "Coordinates of k are in the reciprocal axes of the conventional cell.", "The remaining notes are on the crystal's structure and ground state.", "Without spin–orbit coupling, the gap in r²SCAN+rVV10 of a compound of Pb, Bi or Po can be far wider than the real one, as it is in PbTe and Bi₂Te₃.", "With spin–orbit coupling a gap in r²SCAN+rVV10 is usually too narrow, so it needn't be nearer the real one than the gap without."], "caution": "Some of these results are doubtful; see the notes after them.", "values": {"electron_mass_mₑ": 0.19, "electron_masses_by_direction_mₑ": {"in the ab plane": 0.19, "along c": 0.19}, "electron_density_of_states_mass_mₑ": 0.43, "effective_density_of_conduction_states_at_300_K_per_cm3": 7e+18, "conduction_bottom_at": "Γ", "distance_to_the_next_conduction_band_eV": 0.25, "hole_mass_mₑ": 0.082, "hole_masses_by_direction_mₑ": {"in the ab plane": 0.086, "along c": 0.076}, "hole_density_of_states_mass_mₑ": 0.23, "effective_density_of_valence_states_at_300_K_per_cm3": 2.8e+18, "valence_top_at": "zone-boundary point k = (0, 0.5, 1)", "distance_to_the_next_valence_band_eV": 1.45}, "measured": ["Measured on Pb0.50Sn0.50Te (alloy, NaCl type, Fm-3m): hole mass 0.385 m_e (4.5e+20 carriers per cm³, 77 K, susceptibility mass, p-type, Drude fit, infrared reflectivity).", "Measured on Pb0.50Sn0.50Te (alloy): hole mass 0.385 m_e (4.5e+20 carriers per cm³, 77 K, electric susceptibility mass, p-type, infrared reflectivity)."], "structure": {"cell": {"a": 4.534, "c": 22.218}, "sites": [["Pb", "3a", 0, 0, 0], ["Sn", "3b", 0, 0, 0.5], ["Te", "6c", 0, 0, 0.2473]], "relaxed_in": "r²SCAN+rVV10", "starting_structure": "a calculated one from the Materials Project"}, "ground_state": {"method": "r²SCAN+rVV10", "program": "dft", "energy_above_hull_meV_per_atom": 5, "magnetic_order": "none"}, "notes_on_the_results": {"notes": ["Spin–orbit coupling, which is left out, takes much of HSE06's gap, so the real masses may be far from these, and even several times lighter.", "The conduction band comes within 0.02 eV of its bottom at the zone-boundary point k = (0, 0.5, 1) too.", "Spin–orbit coupling may invert these bands, which would make these masses false."]}, "run_times": {"this_property": ["r²SCAN+rVV10 single point with band energies, 3 runs (4 atoms, 196 k-points): from 5 s (bands at 58 k-points) to 10 s (bands at 256 k-points) on 4 vCPUs (AMD EPYC), summing to 25 s.", "r²SCAN+rVV10 single point with band energies, 3 runs (4 atoms, 196 k-points): from 6 s (bands at 320 k-points) to 8 s (bands at 283 k-points) on 16 vCPUs (AMD EPYC), summing to 21 s.", "BoltzTraP2, band interpolation and Boltzmann transport (4 atoms, 4 bands, 841 irreducible k-points): 40 s on 4 vCPUs (Intel Xeon).", "Together these used 9.9 vCPU-minutes."]}}